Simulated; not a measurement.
{"formula": "TlCoGaO4", "space_group": "Imma", "property": "relaxed structure and formation energy", "method": {"name": "r²SCAN+U (U = 2.3 eV on Co)", "program": "our DFT code", "known_error": "On oxides and halides with a U in our tests, it missed measured formation enthalpies by 0.03 eV per atom and volumes by 1% on average. Its competing phases and elements may have used any of our builds. Put on one zero, their energies agreed within 0.13 meV per atom in nine of ten, but about one magnetic run in fifty ended in another state."}, "notes": ["A learned potential took the relaxation's first steps, and DFT finished it. No distortion of lower symmetry was looked for, except any that an order of spins or orbitals brings, so the crystal may be unstable against one.", "The values with spin–orbit coupling rest on a further run, with no atom moved and the spins started along c. All the others leave it out. In our tests on six compounds, our DFT code and VASP differed by 0.01 eV per atom on average in the coupling's effect on the formation energy.", "The hull is built from a list of measured and predicted phases of these elements, in the same method. Most of those were relaxed by a learned potential and then loosely by DFT, which in a few left the potential's cell as it was.", "The energies of the metals with a U, and of O₂, F₂ and Cl₂, each have a shift that is fitted to measured formation enthalpies.", "A label such as O1 counts that element's sites, in the structure's order.", "The formation energy is relative to hcp Tl, Co's fitted energy, α-Ga and O₂'s fitted energy.", "Our list of phases has no other structure of this formula, so none was compared.", "Its gap is called direct or indirect in the zone of the magnetic cell, which is twice as large as the crystal's primitive cell and folds its bands.", "In our tests on oxides, the gap in r²SCAN with a U missed measured ones by 0.5 eV on average, and was about as often too wide as too narrow.", "r²SCAN+U can choose the wrong magnetic order, or give one to a crystal that really has none."], "caution": "Some of these results are doubtful; see the notes after them.", "values": {"formation_energy_eV_per_atom": -1.368, "energy_above_hull_meV_per_atom": 114, "band_gap_eV": 0.62, "gap_is_direct": true, "least_direct_gap_eV": 0.62, "density_g_per_cm3": 7.85, "volume_Å3_per_atom": 11.99, "magnetic_order": "antiferromagnetic", "kind_of_order_is_decided_in_this_method": true, "net_moment_μB_per_formula_unit": 0.0, "formation_energy_with_spin_orbit_eV_per_atom": -1.355, "band_gap_with_spin_orbit_eV": 0.62, "dimensions_of_bonding": 3, "is_polar": false, "nearest_neighbours_Å": {"Ga–O": 1.88, "Co–O": 2.12, "Tl–O": 2.24}, "neighbours": {"Tl": "6 O at 2.24 Å [TlO₆ octahedron]", "Co": "6 O (2 at 2.12 and 4 at 2.17 Å) [CoO₆ octahedron]", "Ga": "4 O (2 at 1.88 and 2 at 1.89 Å) [GaO₄ tetrahedron, angles 103 to 116°]", "O1": "1 Ga at 1.89 Å, 2 Co at 2.17 Å and 1 Tl at 2.24 Å", "O2": "1 Ga at 1.88 Å, 1 Co at 2.12 Å and 2 Tl at 2.24 Å"}, "shortest_distances_of_other_pairs_Å": {"Co–Co": 3.07, "Tl–Co": 3.09, "Tl–Tl": 3.13, "Tl–Ga": 3.6, "Co–Ga": 3.64, "Ga–Ga": 3.74}, "lowest_mixture_of_other_formulas": [{"formula": "CoGa2O4", "space_group": "Fd-3m", "share_of_atoms": 0.5, "formation_energy_eV_per_atom": -1.956, "structure_is_from": "the Materials Project"}, {"formula": "Tl2O3", "space_group": "Ia-3", "share_of_atoms": 0.278, "formation_energy_eV_per_atom": -0.872, "structure_is_from": "the Materials Project"}, {"formula": "Co3O4", "space_group": "Fd-3m", "share_of_atoms": 0.167, "formation_energy_eV_per_atom": -1.309, "structure_is_from": "the Materials Project"}, {"formula": "Tl4O3", "space_group": "P2_1/m", "share_of_atoms": 0.056, "formation_energy_eV_per_atom": -0.791, "structure_is_from": "the Materials Project"}], "energy_above_that_mixture_meV_per_atom": 114}, "structure": {"cell": {"a": 6.14, "b": 6.269, "c": 8.724}, "sites": [["Tl", "4a", 0, 0, 0], ["Co", "4c", 0.25, 0.25, 0.25], ["Ga", "4e", 0, 0.25, 0.6279], ["O", "8h", 0, 0.0057, 0.2567], ["O", "8i", 0.2389, 0.25, 0.4931]], "relaxed_in": "r²SCAN+U (U = 2.3 eV on Co)", "before_relaxation": {"source": "a calculated one from the Alexandria database", "space_group": "Imma", "cell": {"a": 6.275, "b": 6.354, "c": 8.731}, "sites": [["Tl", "4a", 0, 0, 0], ["Co", "4c", 0.25, 0.25, 0.25], ["Ga", "4e", 0, 0.25, 0.6259], ["O", "8h", 0, 0.0064, 0.258], ["O", "8i", 0.2383, 0.25, 0.4897]]}}, "notes_on_the_results": {"notes": ["Through its 6 O, Tl shares edges with 2 Tl and 4 Co, and corners with 6 Ga. Through its 6 O, Co shares edges with 4 Tl and 2 Co, and corners with 6 Ga. Through its 4 O, Ga shares corners with 6 Tl and 6 Co.", "Occupations of the d shells' natural orbitals, out of 1 for each spin, with U = 2.3 eV on Co: Co, majority 1.00 × 3, 0.99 × 2 and minority 0.99 × 2, 0.12, 0.11, 0.03.", "The electrons with a U may settle in several states, and this is the lowest that a search found in this cell."]}, "run_times": {"relaxation_and_ground_state": ["The learned potential PET-OMat, first guess at the structure, which DFT may not use (14 atoms): 6 s on 4 vCPUs (AMD EPYC).", "Our DFT code, r²SCAN+U single point, 11 runs: from 9 s (14 atoms, 4×4×4 k-mesh, light settings) to 34 s (28 atoms, 36 k-points, spin-polarised, light settings) on 4 vCPUs (Intel Xeon), summing to 4.0 min.", "Our DFT code, r²SCAN+U single point, 7 runs (spin-polarised): from 5 s to 23 s (both of those: 28 atoms, 32 k-points, light settings) on 16 vCPUs, summing to 72 s.", "Our DFT code, r²SCAN+U search for the lowest filling of the orbitals, 2 runs (spin-polarised, light settings): 40 s (28 atoms, 8 k-points) and 45 s (14 atoms, 16 k-points) on 4 vCPUs (Intel Xeon).", "Our DFT code, r²SCAN+U relaxation (14 atoms, 5×5×5 k-mesh, spin-polarised, 5 steps): 10 s on 16 vCPUs (Intel Xeon).", "Our DFT code, r²SCAN+U single point with band energies, 3 runs (28 atoms, spin-polarised): from 20 s (36 k-points, bands at 12 k-points) to 49 s (108 k-points, bands at 102 k-points) on 16 vCPUs (Intel Xeon), summing to 92 s.", "Our DFT code, r²SCAN+U+SOC single point with band energies (28 atoms, 36 k-points, bands at 12 k-points): 46 s on 16 vCPUs (Intel Xeon).", "Together these used 81 vCPU-minutes."]}}